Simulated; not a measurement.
{"formula": "NdCoGa", "space_group": "Pnma", "property": "relaxed structure and formation energy", "method": {"name": "r²SCAN", "program": "our DFT code", "known_error": "On magnetic metals in our tests, it missed measured formation enthalpies by 0.08 eV per atom and volumes by 2% on average. Its competing phases and elements may have used one too. Put on one zero, their energies agreed within 0.13 meV per atom in nine of ten, but about one magnetic run in fifty ended in another state."}, "notes": ["The hull is built from a list of measured and predicted phases of these elements, in the same method. Most of those were relaxed by a learned potential and then loosely by DFT, which in a few left the potential's cell as it was.", "The states at the Fermi level are averaged over about 0.1 eV.", "The formation energy is relative to double hcp Nd, ferromagnetic fcc Co (lower in r²SCAN than its usual form) and α-Ga.", "Nd is calculated as trivalent, with its 4f electrons held in the core, so their moment and levels are left out. Its PAW file is pslibrary's, regenerated with an added f projector that was set by agreement with VASP.", "Holding 4f in the core leaves false steps in formation energy from one lanthanide to the next. The energy above the hull mostly cancels these steps. r²SCAN puts the magnetic metals Cr, Fe and Co too low in energy beside many of their compounds, so one that has been made can seem unstable, most of all where that element is among its competing phases. In our tests, the formation energies of CoSb, Co₂P, Zr₂Co, HfCo₂, FeGe, FeSi and Cr₃Si lay about 0.1 to 0.2 eV per atom above measured ones, but those of Pt's alloys with Cr or Fe (CrPt₃, FePt, FePt₃ and Fe₃Pt) lay about as far below. A frozen 4f shell overstates the lanthanides' contraction.", "A non-collinear magnetic order, of which none was calculated, may be lower.", "r²SCAN can give a metal moments that are too large, or that the real one lacks, and can choose the wrong order."], "caution": "Some of these results are doubtful; see the notes after them.", "values": {"formation_energy_eV_per_atom": -0.392, "energy_above_hull_meV_per_atom": 75, "band_gap_eV": 0.0, "states_at_fermi_level_per_eV_per_atom": 0.53, "unenhanced_sommerfeld_coefficient_mJ_per_K2_per_mol_of_atoms": 1.25, "density_g_per_cm3": 7.77, "volume_Å3_per_atom": 19.45, "magnetic_order_without_4f_moments": "antiferromagnetic", "kind_of_order_is_decided_in_this_method": true, "net_moment_without_4f_moments_μB_per_formula_unit": 0.0, "dimensions_of_bonding": 3, "is_polar": false, "nearest_neighbours_Å": {"Co–Ga": 2.49, "Nd–Co": 2.92}, "neighbours": {"Nd": "4 Co (1 at 2.92, 2 at 2.94 and 1 at 2.99 Å), 6 Ga (3 at 3.13, 2 at 3.14 and 1 at 3.33 Å) and 4 Nd (2 at 3.44 and 2 at 3.87 Å) [2 more Co at 3.83 Å]", "Co": "4 Ga (1 at 2.49, 1 at 2.51 and 2 at 2.62 Å) and 4 Nd (1 at 2.92, 2 at 2.94 and 1 at 2.99 Å)", "Ga": "4 Co (1 at 2.49, 1 at 2.51 and 2 at 2.62 Å) and 6 Nd (3 at 3.13, 2 at 3.14 and 1 at 3.33 Å)"}, "shortest_distances_of_other_pairs_Å": {"Co–Co": 3.25, "Ga–Ga": 3.95}, "lowest_mixture_of_other_formulas": [{"formula": "NdGa", "space_group": "Cmcm", "share_of_atoms": 0.667, "formation_energy_eV_per_atom": -0.7, "structure_is_from": "the Materials Project"}, {"formula": "Co", "share_of_atoms": 0.333}], "energy_above_that_mixture_meV_per_atom": 75}, "structure": {"cell": {"a": 7.536, "b": 4.557, "c": 6.794}, "sites": [["Nd", "4c", 0.0352, 0.25, 0.1857], ["Co", "4c", 0.3587, 0.25, 0.9321], ["Ga", "4c", 0.187, 0.25, 0.615]], "relaxed_in": "r²SCAN", "before_relaxation": {"source": "a calculated one from the Materials Project", "space_group": "Pnma", "cell": {"a": 7.058, "b": 4.324, "c": 7.471}, "sites": [["Nd", "4c", 0.0208, 0.25, 0.1894], ["Co", "4c", 0.3032, 0.25, 0.8967], ["Ga", "4c", 0.1661, 0.25, 0.5776]]}}, "repeats": [{"of": "relaxation and ground state", "report": ["VASP relaxed NdCoGa again in r²SCAN, from our DFT code's structure but with its own starting spins, with VASP's own PAW files and energies of the elements. Our DFT code's values are in brackets.", "It has space group Pnma, with a = 7.564 Å (7.536 Å), b = 4.575 Å (4.557 Å), c = 6.746 Å (6.794 Å), and no atom shifted by more than 0.019 Å within the cell.", "Formation energy: −0.396 eV per atom (−0.392).", "Volume: 19.45 Å³ per atom (19.45).", "Gap: 0.00 eV (0.00).", "Net moment: 0.00 μB per formula unit (0.00).", "Largest site moment: 1.58 μB (1.54).", "Magnetism: antiferromagnetic, with no net moment. Spins are opposed in half of the Co–Co pairs at 3.25 Å and in half at 4.40 Å. The spins form (011) layers 1.4 to 2.4 Å apart, two up and two down. The moments within atomic spheres, whose radii are about 0.4 of each atom's shortest bond and so grow with it, are Nd ±0.06, Co ±1.58 μB. Nd's 4f moment is left out, since its 4f electrons are held in the core.", "This is the lowest state found from 14 collinear starts. On the structure relaxed from parallel spins, rougher runs with fewer k-points give the states these energies in meV per Co, by the share of Co–Co pairs that are opposed: this order (half at 3.29 Å, half at 4.40 Å, all at 4.49 Å and none at 5.78 Å), −46; half at 3.29 Å, half at 4.40 Å, all at 4.49 Å and all at 5.78 Å, −43; half at 3.29 Å, half at 4.40 Å, half at 4.49 Å and half at 5.78 Å, −38; none at 3.29 Å, all at 4.40 Å, all at 4.49 Å and all at 5.78 Å, −38; all at 3.29 Å, none at 4.40 Å, all at 4.49 Å and all at 5.78 Å, −15.8; parallel, 0. With each relaxed and with the full k-points, this state lies 55 meV per Co below parallel spins. The list leaves out further states, from −30 up.", "By our own fit to the orders' energies, the couplings compete. So a non-collinear order, which this search leaves out, may be lower.", "This order strains the crystal by up to 0.3% and shifts atoms by up to 0.03 Å, which is averaged out in the structure above.", "VASP holds the 4f electrons of Nd in the core too. The f projector that our DFT code uses there was set by agreement with VASP, so this repeat isn't wholly independent."], "run_times": {"this_calculation": ["The learned potential PET-OMat, finite-difference Hessian to precondition DFT's relaxation, 3 runs: from 12 s (12 atoms) to 16 s (24 atoms) on 4 vCPUs, summing to 43 s."]}}], "notes_on_the_results": {"notes": ["DFT reaches this structure both by itself and after a learned potential has taken the relaxation's first steps. No distortion of lower symmetry was looked for, except any that an order of spins or orbitals brings, so the crystal may be unstable against one.", "The crystal's relaxation moved far from the starting structure.", "Another structure of this formula, one built by analogy with a form of CeCoGa, in space group C2/m, lies 14 meV per atom above the crystal.", "In its magnetic order, a distortion shifts atoms by up to 0.01 Å, which is averaged out in the structure that is given."]}, "run_times": {"relaxation_and_ground_state": ["The learned potential PET-OMat, first guess at the structure, which DFT may not use (12 atoms): 12 s on 4 vCPUs (Intel Xeon).", "Our DFT code, r²SCAN single point, 3 runs (12 atoms): from 17 s (180 k-points, light settings) to 26 s (54 k-points, spin-polarised) on 4 vCPUs (AMD EPYC), summing to 66 s.", "Our DFT code, r²SCAN single point, 22 runs (spin-polarised): from 13 s (12 atoms, 192 k-points, light settings) to 57 s (24 atoms, 200 k-points) on 16 vCPUs (AMD EPYC), summing to 9.6 min.", "Our DFT code, r²SCAN relaxation, 4 runs (spin-polarised): from 11 s (12 atoms, 60 k-points, 2 steps) to 1.9 min (24 atoms, 96 k-points, 5 steps) on 16 vCPUs, summing to 3.2 min.", "Our DFT code, r²SCAN single point with band energies (24 atoms, 200 k-points, bands at 160 k-points, spin-polarised): 2.4 min on 16 vCPUs (AMD EPYC).", "Together these used 4.1 vCPU-hours."]}}